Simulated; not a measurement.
{"fragment": "N2", "formula": "N2", "face": "Mo(321)", "about": "Part of a network of reactions for the thermal atomic layer deposition of Mo on itself. The slab was cut from the crystal at rev-vdW-DF2's lattice (a = 3.149 Å), and is 8.2 Å thick, with its lowest 45% of atoms held. It has narrow (110) terraces, between close-packed steps. In rev-vdW-DF2's tests of this slab with Cl, CO and an adatom, a finer k-mesh than the energies' moved an energy of adsorption by up to 0.02 eV (0.9%), a wider cell (where the site was the same) by 0.010 eV (0.5%), and more held layers by 0.007 eV (0.4%), where the percentages are of those energies' mean size.", "method": "Plane-wave PAW DFT. rev-vdW-DF2 made the structures and vibrations, from starts that learned potentials proposed, and r²SCAN+rVV10, optB88-vdW and RPBE are single points on those structures. optB88-vdW is close kin to rev-vdW-DF2, so their agreement shows little, and RPBE has no dispersion, so it binds large fragments too weakly. A star marks what is adsorbed. Each fragment is alone in its cell on a clean face, where a film that grows is crowded and rough. Energies are electronic, with no zero-point energy unless they say so. The slab is Mo66, with its lowest 30 atoms held, in a cell of 1.11 nm² by 22.5 Å, with a dipole correction. Its k-mesh is 2×2 shifted for structures and 3×3 for energies, which are extrapolated from a Gaussian smearing of 0.2 eV. Each energy had a search for lower electronic states. rev-vdW-DF2's also tested for a magnet, and the other methods have spin only where it found one. Free molecules and solids were relaxed in rev-vdW-DF2 too, in cells and meshes of their own, and each method has one cutoff for them and the slab. Atoms count as bonded within 1.22 times the sum of their covalent radii plus 0.1 Å, and hollows of different stacking aren't told apart. Wavenumbers are with the slab held still, so by the reduced mass the stretch of a bond to one of its atoms is too low, by up to about half where that atom is much the lighter.", "search": "The learned potential PET-MAD relaxed 40 starts, which were made by docking it at random sites. It then tried 16 changes to the lowest. Another learned potential relaxed 48 more starts. DFT relaxed 3 of the proposed structures.", "known_errors": ["Against 9 binding energies of H, O and small molecules on Ru, Rh and Ir, derived from measurements, the mean absolute error was 0.33 eV (29% of the mean size) in rev-vdW-DF2, 0.49 (43%) in r²SCAN+rVV10, 0.33 (29%) in optB88-vdW and 0.29 (25%) in RPBE. In rev-vdW-DF2, all of them were too strong. RPBE's error is mostly that of NH₃ and two alkanes, which it binds too weakly or not at all. In rev-vdW-DF2, 7 differences between them of over 0.2 eV (0.61 on average) were 25% off, and 100% had the right sign. So rev-vdW-DF2 missed our pass mark (0.2 eV and 25%, with differences under 50% off and 85% right in sign). Trends between faces are barely tested. No measured case had a halogen, a precursor or a large ligand, or was on Mo or a compound.", "A random 75 early fragments were searched again, about three times as hard and from another seed. In rev-vdW-DF2 that found a state over 0.1 eV lower (3% of a mean formation energy) in 6 of them, by at most 0.8 eV. The larger ones among them had had about 50 to 65 starts on PET-MAD, where later ones have 112."], "adsorption_energy_eV": {"reaction": "N2(g) → N2*", "rev-vdW-DF2": -1.91, "r²SCAN+rVV10": -2.03, "optB88-vdW": -1.79, "RPBE": -0.99, "range": "1.04 eV, 62% of their mean size (0.24 eV without RPBE)", "signs": "agree"}, "formation_energy_eV": {"reaction": "2 NH3(g) → N2* + 3 H2(g)", "rev-vdW-DF2": -0.22, "r²SCAN+rVV10": -0.05, "optB88-vdW": -0.25, "RPBE": 0.62, "range": "0.87 eV, 305% of their mean size (0.20 eV without RPBE)", "signs": "differ, but only by RPBE's"}, "desorption": {"about": "Whole, by detailed balance with an ideal gas, assuming that every collision sticks with no barrier, on 15 sites a nm². It may react sooner. The adsorbate's atoms vibrate harmonically on a rigid slab, with imaginary modes and those under 50 cm⁻¹ raised to that, which understates the entropy of what is loosely bound.", "°C": [200, 300, 400], "rev-vdW-DF2_zero_point_change_on_adsorbing_eV": 0.04, "free_energy_of_adsorption_at_10_Pa_eV": {"rev-vdW-DF2": [-0.7, -0.45, -0.2], "r²SCAN+rVV10": [-0.83, -0.58, -0.32], "optB88-vdW": [-0.59, -0.34, -0.08], "RPBE": [0.21, 0.47, 0.72]}, "log10_rate_constant_per_s": {"rev-vdW-DF2": [-3.3, 0.2, 2.6], "r²SCAN+rVV10": [-4.6, -0.9, 1.7], "optB88-vdW": [-2.1, 1.2, 3.5], "RPBE": [6.5, 8.2, 9.5], "range": [11.1, 9.1, 7.8], "range_without_RPBE": [2.5, 2.1, 1.8]}}, "in_rev-vdW-DF2": {"bonded": "N to 3 Mo (×2)", "bonds_to_the_slab_Å": {"N1–Mo(s)": [2.11, 2.14, 2.15], "N2–Mo(s)": [2.11, 2.12, 2.16]}, "own_bonds_Å": {"N1–N2": 1.39}, "bader_charge_e": -1.59, "bader_charges_e": {"N1": -0.79, "N2": -0.8}, "work_function_eV": {"clean": 4.45, "with_it": 4.53}, "d_band_centre_of_the_bonded_atoms_when_clean_eV": -0.19, "largest_move_of_a_slab_atom_Å": 0.2, "wavenumbers_cm-1": "327 400 436 482 494 824", "poses_and_their_eV_above_it_on_the_structures_mesh": [["N to 3 Mo (×2)", 0.0], ["N to 3 Mo (×2)", 0.41]], "structure_Å": "N1 0.00 0.00 0.54; N2 0.95 0.99 0.29; Mo(s) 0.01 0.48 -1.54; Mo(s) 0.10 -2.04 -0.02; Mo(s) -2.09 -0.17 0.06; Mo(s) 0.90 2.94 -0.63; Mo(s) 2.84 0.97 -0.63"}, "run_times": ["a search for a fragment's poses with the learned potential PET-MAD (68 atoms): 135 s on 16 vCPUs (AMD EPYC).", "relaxations with a learned potential, and not DFT (68 atoms): 8 s on one shared H100.", "rev-vdW-DF2 relaxation of a slab, 4 runs (66 to 68 atoms): 29 to 203 s each on 16 vCPUs (AMD EPYC).", "rev-vdW-DF2 single point on a slab, with a search for lower electronic states, 3 runs (66 to 68 atoms): 15 to 430 s each on 16 vCPUs (AMD EPYC).", "r²SCAN+rVV10 single point on a slab, with a search for lower electronic states, 2 runs (66 to 68 atoms): 109 to 211 s each on 16 vCPUs (AMD EPYC).", "optB88-vdW single point on a slab, with a search for lower electronic states, 2 runs (66 to 68 atoms): 31 to 80 s each on 16 vCPUs (AMD EPYC).", "RPBE single point on a slab, with a search for lower electronic states, 2 runs (66 to 68 atoms): 29 to 72 s each on 16 vCPUs (AMD EPYC).", "rev-vdW-DF2 force constants of an adsorbate by finite differences in the DFT code (68 atoms): 260 s on 16 vCPUs (AMD EPYC)."]}